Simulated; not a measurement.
{"formula": "K2RuCl4F2", "space_group": "C2/m", "property": "effective masses", "method": {"name": "r²SCAN without spin–orbit coupling or phonons, as the bare bands' conductivity masses, averaged over each edge's carriers at 300 K", "program": "The DFT code and BoltzTraP2 26.3.1"}, "notes": ["A carrier's mass is the harmonic mean over directions.", "The distance to the next band is the least at one k-point, among the states within 0.1 eV of the edge.", "The moments are held in their order, which a real crystal may have lost at 300 K. Another order, even of nearly the same energy, can halve or double a heavy mass.", "Values are capped at 50 mₑ. A heavier mass is only rough, and the interpolation's noise can make it far too light.", "The remaining notes are on the crystal's structure and ground state.", "r²SCAN can choose the wrong magnetic order, or give one to a crystal that really has none."], "caution": "Some of these results are doubtful; see the notes after them.", "structure": {"cell": {"a": 10.804, "b": 6.932, "c": 5.502, "beta": 101.52}, "sites": [["K", "4i", 0.3314, 0, 0.6863], ["Ru", "2a", 0, 0, 0], ["Cl", "8j", 0.096, 0.2431, 0.8045], ["F", "4i", 0.1417, 0, 0.2664]], "relaxed_in": "r²SCAN", "starting_structure": "a calculated one from the Alexandria database"}, "values": {"electron_mass_mₑ": 45, "electron_masses_by_direction_mₑ": {"along b": 24, "at 21° from [101]": 49, "at 16° from [10−1]": "over 50"}, "electron_density_of_states_mass_mₑ": 22, "effective_density_of_conduction_states_at_300_K_per_cm3": 2.6e+21, "distance_to_the_next_conduction_band_of_its_spin_eV": 0.0, "hole_mass_mₑ": 4.9, "hole_masses_by_direction_mₑ": {"along b": 1.6, "at 11° from [10−1]": "over 50", "at 25° from [101]": "over 50"}, "hole_density_of_states_mass_mₑ": 11, "effective_density_of_valence_states_at_300_K_per_cm3": 9.6e+20, "distance_to_the_next_valence_band_of_its_spin_eV": 0.56}, "ground_state": {"method": "r²SCAN", "program": "dft", "energy_above_hull_meV_per_atom": 15, "magnetic_order": "antiferromagnetic"}, "notes_on_the_results": {"notes": ["Electrons: 23.6 mₑ along b, 49.1 at 21° from [101] and 230 at 16° from [10−1], with a harmonic mean of 44.7. Their density-of-states mass, with all bands and valleys, is 21.8 mₑ. At the edge's own wavevector, the next band of its spin lies 0.09 eV higher. Among the states within 0.1 eV of the edge, that vertical distance falls to zero.", "Holes: 1.65 mₑ along b, 310 at 11° from [10−1] and 2300 at 25° from [101], with a harmonic mean of 4.92. Their density-of-states mass, with all bands and valleys, is 11.4 mₑ. At the edge's own wavevector, the next band of its spin lies 0.58 eV lower. Among the states within 0.1 eV of the edge, that vertical distance falls to about 0.56 eV.", "The gap of these bands, 0.92 eV, is well under HSE06's, 2.41, so their edges may be other states than the real ones, or have other shapes.", "The magnetic cell is twice as large as the crystal's primitive cell. That folds the bands, so the next band can be the same one, brought from another wavevector.", "The remaining notes are on the crystal's structure and ground state.", "Without a U, the gap in r²SCAN of a compound with moments on an open d shell can be several times too narrow.", "The ground state leaves out spin–orbit coupling, which is strong on Ru, and can change or remove the moments, and with them the order and any gap."], "on_the_method": {"known_error": "We have no test on magnets or on bands as narrow as its electrons' and holes', whose masses depend strongly on the functional, and whose real carriers often hop as small polarons."}}, "run_times": {"this_property": ["r²SCAN single point with band energies, 4 runs (18 atoms, 108 k-points, spin-polarised): from 21 s (bands at 46 k-points) to 1.7 min (bands at 320 k-points) on 16 vCPUs (Intel Xeon), summing to 4.5 min.", "BoltzTraP2, band interpolation and Boltzmann transport (18 atoms, 6 bands, 282 irreducible k-points): 4 s on 4 vCPUs (AMD EPYC).", "Together these used 72 vCPU-minutes."]}}